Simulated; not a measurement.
{"formula": "NaHoP2O7", "space_group": "P2_1/c", "property": "refractive index and optical absorption", "method": {"name": "r²SCAN by independent particles, moved to HSE06's gap, without excitons, local fields, phonons or spin–orbit coupling", "program": "our DFT code"}, "notes": ["The 4f electrons of Ho are held in the core, so every transition from or to them is missing, and the real crystal can absorb light below these onsets.", "The onsets share the error of HSE06's gap. In our tests on 19 crystals other than halides to which it gave over 6 eV, HSE06 missed the measured gap, mostly an edge of absorption, by 0.65 eV on average, and was usually too narrow.", "The remaining notes are on the crystal's structure and ground state.", "Ho is calculated as trivalent, with its 4f electrons held in the core, so their moment and levels are left out. Its PAW file is pslibrary's, regenerated with an added f projector that was set by agreement with VASP.", "The gap in r²SCAN is usually too narrow, but the 4f levels that are left out, above all Pr's and Tb's, can really lie inside a wide gap, and make the real one narrower still."], "structure": {"cell": {"a": 8.632, "b": 5.366, "c": 13.977, "beta": 110.16}, "sites": [["Na", "4e", 0.0546, 0.2215, 0.3345], ["Ho", "4e", 0.2475, 0.2342, 0.6472], ["P", "4e", 0.189, 0.7153, 0.4775], ["P", "4e", 0.3132, 0.7444, 0.3122], ["O", "4e", 0.0295, 0.6981, 0.8968], ["O", "4e", 0.1878, 0.0642, 0.9972], ["O", "4e", 0.215, 0.5067, 0.273], ["O", "4e", 0.2162, 0.5299, 0.7553], ["O", "4e", 0.2367, 0.6348, 0.0747], ["O", "4e", 0.3315, 0.7285, 0.9301], ["O", "4e", 0.487, 0.7324, 0.3116]], "relaxed_in": "r²SCAN", "starting_structure": "a calculated one from the Materials Project"}, "values": {"refractive_index_at_long_wavelengths": 1.57, "electronic_permittivity": 2.48, "refractive_index_at_589_nm": 1.59, "birefringence_at_long_wavelengths": 0.007, "birefringence_at_589_nm": 0.008, "abbe_number": 75, "onset_of_direct_absorption_at_1_per_μm_eV": 8.29, "onset_above_band_gap_eV": 0.96, "onset_of_direct_absorption_at_10_per_μm_eV": 8.62, "direct_absorption_at_589_nm_per_μm": 0, "efficiency_of_an_ideal_solar_cell_0.5_μm_thick_by_direct_absorption_percent": 0.0}, "ground_state": {"method": "r²SCAN", "program": "our DFT code", "energy_above_hull_meV_per_atom": 19, "magnetic_order_without_4f_moments": "none"}, "notes_on_the_results": {"notes": ["Every transition is moved up by 1.13 eV, which makes the least direct gap 7.33 eV, as in HSE06. That is also its band gap.", "The transition across r²SCAN's least direct gap, at Γ, is forbidden or nearly so: its Kane energy 2|p|²/m is under 0.01 eV. The first transition at that point whose mean Kane energy is 1 eV or more lies 1.08 eV higher.", "Direct absorption that is under 1 per μm, but can still matter in a thick piece, begins at the least direct gap of 7.33 eV.", "Some polarisation reaches 1 per μm at 8.16 eV, and at 8.36 eV all of them do, a spread of 0.20 eV. The first polarisation lies along b and the last at 32° from a, 90° apart.", "Up to 14 eV, the mean ε₂, smoothed by 0.1 eV, has peaks of 2.2 at 9.6 eV and 3.4 at 11.6 eV."], "on_the_method": {"known_error": "We have no test with 4f electrons held in the core, and in our tests on 54 other crystals with direct gaps over 1.2 eV, it missed the refractive index measured below the gap by 3% on average."}}, "run_times": {"this_property": ["Our DFT code, HSE06 single point with band energies (44 atoms, 12 k-points, bands at 7 k-points): 10 min on 16 vCPUs (AMD EPYC).", "Our DFT code, r²SCAN single point with independent-particle optics, 2 runs (44 atoms, 36 k-points): 31 s (1 k-point for the optics, 110 empty bands) and 13 min (159 empty bands, k·p interpolation between the k-points) on 16 vCPUs (AMD EPYC).", "Together these used 6.3 vCPU-hours."]}}